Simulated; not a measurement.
{"formula": "PmPuBr5", "space_group": "P2_1/m", "property": "band gap", "method": {"name": "HSE06, without phonons or spin–orbit coupling", "program": "our DFT code", "known_error": "We have no test on such magnets, and in our tests on four magnetic dioxides of actinides HSE06 missed the measured gap by 0.3 eV on average."}, "notes": ["The least direct gap is taken within one spin.", "Spin–orbit coupling, which is left out, splits the 5f bands of plutonium, and may change this gap markedly.", "Real 4f levels can lie within the gap, and absorb light below it.", "HSE06 with spin–orbit coupling isn't set up here for magnets.", "Coordinates of k are in the reciprocal axes of the conventional cell.", "The remaining notes are on the crystal's structure and ground state.", "Pm is calculated as trivalent, with its 4f electrons held in the core, so their moment and levels are left out. Its PAW file is pslibrary's, regenerated with an added f projector that was set by agreement with VASP.", "A partly filled 5f shell has several states in r²SCAN, and a calculation can end in one that is up to 0.1 eV per atom above the lowest, with another gap and another ranking of the magnetic orders.", "r²SCAN puts the filled 5f levels of plutonium too high and the empty ones too low, so the real gap may be much wider than r²SCAN's, as it was by 1.5 to 2 eV in our tests of three dioxides. Spin–orbit coupling, which is left out, splits the 5f bands of plutonium, and may change the band gap markedly.", "r²SCAN+rVV10 can choose the wrong magnetic order, or give one to a crystal that really has none."], "caution": "The crystal's structure or ground state is in some doubt; see the notes after the results.", "values": {"band_gap_eV": 0.58, "gap_type": "indirect", "valence_top_at": "zone-boundary point k = (0.5, 0, 0.5)", "conduction_bottom_at": "Γ", "least_direct_gap_eV": 0.61, "least_direct_gap_at": "zone-boundary point k = (0.5, 0, 0)", "band_gap_with_spin_orbit_eV": null}, "structure": {"cell": {"a": 7.797, "b": 4.13, "c": 13.341, "beta": 88.87}, "sites": [["Pm", "2e", 0.077, 0.25, 0.1571], ["Pu", "2e", 0.5692, 0.25, 0.6562], ["Br", "2e", 0.1644, 0.25, 0.7787], ["Br", "2e", 0.1449, 0.25, 0.3727], ["Br", "2e", 0.4499, 0.25, 0.1764], ["Br", "2e", 0.6625, 0.25, 0.4311], ["Br", "2e", 0.8084, 0.25, 0.9888]], "relaxed_in": "r²SCAN+rVV10", "starting_structure": "a calculated one from the Alexandria database"}, "ground_state": {"method": "r²SCAN+rVV10", "program": "our DFT code", "energy_above_hull_meV_per_atom": 0, "band_gap_eV": 0.13, "magnetic_order_without_4f_moments": "ferromagnetic"}, "notes_on_the_results": {"notes": ["Both edges belong to the majority spin.", "The remaining notes are on the crystal's structure and ground state.", "The crystal's strongest bonds, judged by their lengths, formed layers before its relaxation, and now form a three-dimensional network.", "The ground state's moments on plutonium are the spins alone, without the orbital moments that spin–orbit coupling brings. The real moments on plutonium, and their order, may be quite different, or they may vanish.", "A further run in VASP shows that spin–orbit coupling may open, close or invert a gap in the ground state."]}, "run_times": {"this_property": ["Our DFT code, HSE06 single point with band energies, 3 runs (14 atoms, 20 k-points, spin-polarised): from 10 min (bands at 7 k-points) to 11 min (bands at 8 k-points) on 16 vCPUs (AMD EPYC), summing to 32 min.", "Our DFT code, PBEsol+U single point, 2 runs (14 atoms, 6 k-points, spin-polarised): 10 to 45 s each on 4 vCPUs (AMD EPYC).", "Our DFT code, PBEsol+U search for the lowest filling of the orbitals (14 atoms, 6 k-points, spin-polarised, light settings): 41 s on 4 vCPUs (AMD EPYC).", "Together these used 8.7 vCPU-hours."]}}